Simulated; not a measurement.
{"material": "amorphous As₄₂Sb₆Se₅₂", "nominal_atomic_percent": {"As": 42.0, "Sb": 6.0, "Se": 52.0}, "how_its_cells_were_made": "A learned potential (a NEP) cooled 6 melts of about 100 atoms (starting temperature 1200 K) at 0.7 K/ps, under 0.3 GPa, and another, PET-MAD, annealed them. VASP, in r²SCAN+rVV10 without spin, then relaxed each glass's atoms and volume at 0 K. The melts were cooled under a load, which was chosen to bring six trial glasses near their measured densities. So fast a quench leaves more disorder than a real glass has, and the composition may really crystallise or unmix.", "cell": "Number 4 of 6. One cell's values scatter about the glass's.", "atoms_in_the_cell": {"As": 42, "Sb": 6, "Se": 52}, "structure": {"method": "A learned potential's quench, last relaxed in r²SCAN+rVV10 by our DFT code.", "cubic_cell_side_angstrom": 14.265, "positions_angstrom": {"As": [[8.57, 1.09, 0.47], [3.11, 0.13, 1.88], [2.87, 2.92, 13.62], [10.77, 10.9, 5.02], [0.37, 7.87, 1.94], [8.6, 1.14, 6.9], [12.1, 12.3, 1.85], [7.13, 10.74, 4.21], [13.12, 0.78, 3.9], [3.97, 12.09, 14.01], [9.95, 14.23, 8.65], [9.74, 11.78, 8.13], [5.81, 13.37, 12.94], [6.71, 14.2, 3.09], [5.42, 1.19, 4.91], [4.78, 5.44, 10.26], [0.97, 12.7, 6.98], [0.84, 8.85, 4.26], [3.72, 9.11, 10.46], [12.93, 6.67, 9.6], [5.17, 5.06, 4.59], [8.01, 6.46, 10.81], [7.81, 7.23, 0.43], [3.06, 5.18, 0.5], [6.39, 1.27, 8.1], [7.62, 9.85, 9.82], [5.41, 4.76, 1.26], [2.62, 7.39, 11.9], [10.24, 9.09, 3.38], [6.33, 1.48, 13.52], [9.39, 7.93, 5.4], [0.85, 2.57, 10.45], [1.47, 4.6, 9.13], [3.48, 11.59, 4.75], [8.4, 4.22, 5.49], [1.74, 13.82, 9.98], [5.5, 8.81, 12.21], [5.25, 13.0, 10.51], [5.82, 10.38, 14.05], [9.24, 3.17, 13.46], [3.23, 8.12, 4.28], [12.22, 0.33, 7.6]], "Sb": [[14.1, 4.1, 1.88], [13.88, 9.97, 10.4], [12.23, 1.54, 12.41], [13.68, 6.12, 6.28], [11.04, 6.79, 13.15], [0.48, 10.66, 13.97]], "Se": [[10.08, 5.75, 4.66], [0.37, 7.7, 8.12], [1.47, 1.47, 0.7], [9.73, 1.51, 11.7], [3.15, 1.25, 4.05], [12.92, 6.33, 2.57], [2.22, 4.84, 2.7], [5.29, 13.86, 6.69], [3.87, 0.67, 10.43], [6.7, 5.72, 6.32], [9.47, 11.28, 10.49], [9.07, 8.53, 13.05], [0.56, 3.87, 7.07], [9.72, 5.9, 1.01], [8.56, 7.83, 8.9], [13.08, 11.6, 12.23], [3.32, 6.22, 5.71], [11.56, 0.41, 2.13], [6.96, 4.53, 9.75], [11.55, 5.94, 7.76], [8.3, 9.91, 2.25], [1.37, 0.65, 7.81], [12.74, 2.78, 10.18], [5.82, 6.6, 2.82], [4.71, 7.51, 8.96], [12.97, 12.27, 7.91], [4.96, 1.66, 1.26], [3.75, 3.9, 8.72], [5.14, 11.2, 2.97], [10.11, 5.33, 11.14], [9.42, 3.34, 7.5], [2.4, 11.8, 8.7], [8.24, 12.9, 4.45], [11.44, 8.92, 6.3], [11.66, 8.64, 10.26], [6.48, 5.49, 13.51], [7.59, 12.07, 13.76], [8.06, 1.89, 2.69], [1.69, 10.87, 3.25], [7.41, 11.13, 7.76], [3.72, 9.66, 6.1], [3.78, 8.27, 13.87], [12.85, 11.65, 4.06], [12.93, 3.21, 4.0], [11.29, 0.39, 5.41], [7.23, 0.02, 9.96], [2.76, 11.71, 12.07], [12.92, 9.32, 1.08], [11.58, 3.5, 14.05], [0.87, 3.8, 12.54], [14.21, 12.94, 0.96], [0.35, 8.07, 12.12]]}}, "density": {"method": "The volume that VASP's r²SCAN+rVV10 gave after the learned potential's quench.", "known_error": "It was about 4% under the measured density in 32 chalcogenide glasses and films.", "g_per_cm3": 4.57}, "thermal_conductivity": {"method": "Calculated by the harmonic theory of Allen and Feldman, in r²SCAN+rVV10 without spin, by our plane-wave PAW DFT code. That relaxed the cell's atoms again at its volume, to 0.003 eV/Å, and found its force constants by perturbation theory, at 300 eV and Γ. They were interpolated to 4×4×4 wavevectors, with the long-ranged forces of the Born charges. A mode's diffusivity sums its couplings to the others by the heat flux, and we gave that sum's delta function a Gaussian's standard deviation of 0.38 meV, which is four spacings of the lower half of the modes. The modes have Bose–Einstein statistics, and the structure is frozen at every temperature. Anharmonicity, the long free paths of sound waves, any electrons' heat and a film's interfaces are left out.", "known_error": "It usually reads low, and it failed its check on changes. For about 35 chalcogenide glasses and films at room temperature, it gave a median of about 0.75 of the measured value, and 0.6 to 1.15 for eight in ten. Most bulk selenides read about 0.7, as did Ge₂Sb₂Te₅, the best-measured film, while one laboratory's films and two Te-rich glasses mostly read high. It followed the changes among bulk Ge–Ga–Se glasses, but among like tellurides it did worse than assuming none. Other temperatures are unchecked, and many such glasses soften or crystallise below 600 K.", "at_300_k_w_per_m_k": 0.156, "along_x_y_and_z_at_300_k_w_per_m_k": [0.172, 0.153, 0.142], "by_temperature_w_per_m_k": {"100 K": 0.14, "150 K": 0.149, "200 K": 0.153, "250 K": 0.155, "300 K": 0.156, "400 K": 0.157, "500 K": 0.157, "600 K": 0.158}}, "dielectric_response": {"method": "Perturbation theory in r²SCAN+rVV10 by our DFT code, on one shifted k-point, with the ions' part from the harmonic modes at Γ. One soft mode can dominate that part in a cell.", "known_error": "These weren't checked against measurements, and defect levels in a quenched cell's gap can inflate them. In 99 chalcogenide cells the electronic constant was a median 6% above that of a method in VASP, and the static one 9%.", "electronic_dielectric_constant": 9.15, "static_dielectric_constant": 13.3, "mean_born_charges_e": {"As": 1.25, "Sb": 2.72, "Se": -1.32}}, "run_times": ["r²SCAN+rVV10 relaxation, perturbation theory with a field and Allen–Feldman sums in our DFT code (100 atoms): 1,081 s on 16 vCPUs (AMD EPYC)."]}